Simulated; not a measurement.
{"formula": "Ba6Pd2As", "space_group": "C2/m", "property": "Bader charges", "method": {"name": "r²SCAN+rVV10, with Bader's analysis of the density", "program": "our DFT code", "known_error": "In our tests on over 100 crystals, our DFT code's and VASP's mean charges of an element differed by 0.01 e in the median, and by about 0.3 e at most, in perchlorates, where our DFT code's match a calculation with all the electrons."}, "notes": ["Sites are numbered by element in the order of the structure's list, and are given only where an element's atoms differ by 0.05 e or more.", "A Bader charge is not an oxidation state: in a salt it's usually smaller, and in an alloy it also counts how the atoms share the space.", "Our own script averages the atoms' charges, and gives any maximum of the density on a bond between two like atoms of a non-metal or metalloid to those atoms."], "caution": "Some of these results are doubtful; see the notes after them.", "values": {"mean_charges_e": null}, "structure": {"cell": {"a": 17.708, "b": 4.602, "c": 11.005, "beta": 105.86}, "sites": [["Ba", "4i", 0.0397, 0, 0.3034], ["Ba", "4i", 0.2963, 0, 0.3691], ["Ba", "4i", 0.3695, 0, 0.9611], ["Pd", "4i", 0.3308, 0, 0.6627], ["As", "2a", 0, 0, 0]], "relaxed_in": "r²SCAN+rVV10", "starting_structure": "a calculated one from the Alexandria database"}, "ground_state": {"method": "r²SCAN+rVV10", "program": "our DFT code", "energy_above_hull_meV_per_atom": 53, "magnetic_order": "ferromagnetic", "kind_of_order_is_decided_in_this_method": false}, "notes_on_the_results": {"notes": ["A run for this analysis departs from the ground state's: a moment differs by 0.59 μB. So one of the two isn't converged, or they are in different states. For that reason its figures, which follow, don't count as the crystal's values.", "Bader charges, in e, as each element's mean: Ba +0.85, Pd −1.61 and As −1.86.", "Where an element's atoms differ, their charges by site are: Ba1 +0.93, Ba2 +0.65 and Ba3 +0.96.", "The atoms' regions have mean volumes, in Å³, of: Ba 49.4, Pd 44.0 and As 47.0.", "The remaining notes are on the crystal's structure and ground state.", "The magnetic order is undecided, since no order with opposed spins was tried. DFT often gives a metal weak moments that the real one lacks, so this one's may not be real."]}, "run_times": {"this_property": ["Our DFT code, r²SCAN+rVV10 single point with Bader charges, 2 runs (9 atoms, 240 k-points, spin-polarised): 3.6 to 6.9 min each on 16 vCPUs (AMD EPYC)."]}}